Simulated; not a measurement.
{"film": "amorphous InGaZnO₄ (cooled at 270 K/ps)", "defect": "an oxygen vacancy", "method": "Plane-wave PAW DFT in VASP 6.6.1, with the potentials In_d, Ga_d_GW, Zn, O and H, at 450 eV, in a periodic amorphous cell of about 72 metal atoms, made self-consistent at the one k-point (¼, ¼, ¼). Each run begins with a rough one in PBEsol, which in a charged cell gives a BRMIX warning, as it starts from neutral atoms. Every run is a single point at a structure that r²SCAN relaxed in our DFT code, in a cell that a learned potential had quenched. A defect's structure is a minimum from a search about one site. It needn't be the lowest there, nor its charge the stable one. The cell has one defect for about 100 O, and a uniform background cancels any charge. Its O are matched to the perfect film's by the least movement, which also names any vacant site, and a distance from the defect is from the nearest of that site and its H. r²SCAN and LAK are meta-GGAs, and HSE06 is a screened hybrid. A shift is a core electron's binding energy, as XPS sees it, less its element's mean in the perfect cell. An initial-state shift has no hole, and is that of the depth of r²SCAN's 1s level, for the metals too. A shift with the hole comes from the cost in total energy of taking an electron from one atom's O 1s, In 3d, Ga 2p or Zn 2p shell and out of the cell, while the valence electrons relax, without spin, and the atoms and the other core electrons are held. That cost less the 1s level's depth is set against its mean over eight O, or two atoms of that metal, drawn at random from the perfect cell, and the difference is added to the initial-state shift. A defect's cell is aligned with the perfect one on the levels of the half of the atoms that lie furthest from the defect. The atoms described are any hydroxyl's O, the nearest metal to any H on metal and, where electrons are trapped, the nearby metal or pair of metals whose spheres gain most s electrons in r²SCAN. Beside an H, those must also match the metals that hold the electrons in our DFT code. If that leaves no O or no metal, the most changed one is added, which is that within 4 Å whose 1s level the defect moves most, up or down. In, Ga and Zn count as bonded to O within 2.65, 2.35 and 2.5 Å, and to H within 2.45, 2.2 and 2.25, and H to O within 1.3.", "film's_making": "The film is modelled by 8 cubic, periodic and stoichiometric cells of 168 atoms, with no surface and no hydrogen of their own. A learned potential cooled each from a melt, at 270 K/ps from 1,900 to 700 K, at no pressure. r²SCAN relaxed the cells to zero pressure, though a cube keeps a shear stress of about 1 GPa, and aged them: it put a vacancy (neutral, and +2) or a proton at each O, or a hydride beside each metal atom, relaxed, undid that and relaxed again, and kept any form that was over 0.04 eV lower with no O–O or metal–metal bond. A wider search can still find lower ones. A sputtered or ALD film isn't made so, and its structure may differ.", "known_errors": "An initial-state shift can have the wrong sign beside a defect: in our first 450 or so defects, r²SCAN's hole added 0.4 to 1.0 eV at a hydroxyl, and took 0.3 to 1.0 eV from a metal with trapped electrons, 0.2 ± 0.1 from a hydride's metal and 0.1 ± 0.2 from an O beside a vacancy. Beside a charged defect that was alone, with no free carriers, the shifts would be roughly 0.2 eV higher for each positive charge and lower for each negative one, which can be 100% of them, and that isn't added. The few drawn atoms leave the zero of the shifts with a hole unsure by about 0.04 eV, or 8% of a shift of 0.5 eV. In five defects' cells, a cutoff of 600 eV or four k-points moved r²SCAN's shifts by at most 0.01 eV, or 2% of their mean size. Between gases, such shifts were within about 5% of those of PySCF with all electrons, though each metal had only two or three gases. No larger cell was tried, and no second code has repeated a film.", "lab_check": "Against hydroxyls' measured O 1s shifts in eight crystalline hydroxides and oxyhydroxides, r²SCAN's were 14% (0.16 eV) off on average, mostly too small, which passes our bar of 25%. LAK's and HSE06's were 12% off. In amorphous InGaZnO₄, ZnGa₂O₄ and ZnAl₂O₄, seven separations of O 1s from a metal's line, less the same in that metal's own oxide, were 92% (0.23 eV) off in r²SCAN, which misses that bar, though the sources themselves scatter by 0.1 to 0.3 eV. The shifts of metal–metal bonds in GaSe and InSe had the right sign and were 33% too small, but are too few for a test. No shift at a vacancy or a hydride was checked.", "series": "XPS shifts: oxygen vacancies in amorphous InGaZnO₄ (cooled at 270 K/ps)", "cell": {"name": "cell 3, site 121", "atoms_with_no_defect": "In24 Ga24 Zn24 O96", "side_Å": 13.01, "film's_density_g/cm³": 5.75}, "charge": "+2", "metals_about_the_vacant_site_in_the_perfect_film": "In2Zn2", "atoms_within_4_Å_of_the_defect_or_described_below,_by_their_numbers_in_this_cell,_xyz_in_Å": "the vacant site: 0.00 0.00 0.00; In 2: -0.14 -1.47 -1.60; In 14: 2.39 0.25 -0.03; O 125: 0.30 0.59 -2.40; Zn 60: -2.51 0.78 -0.47; O 129: -2.07 -0.76 -1.50; O 142: 1.68 2.05 0.59; O 86: 2.07 -1.25 -1.62; Zn 55: -1.21 0.24 2.67; O 163: 2.32 -1.28 1.34; Zn 52: 0.15 3.05 -0.22; O 137: -0.13 -3.07 -0.29; O 109: -2.52 1.10 1.50; O 136: -1.58 2.44 -1.16; O 79: 0.70 0.83 3.04; Ga 28: -0.55 2.21 -2.66; O 82: -1.23 -1.70 2.85; Ga 40: 1.22 2.59 2.57; Zn 49: 2.21 -0.57 3.18; In 1: -0.60 -3.49 1.69; O 97: -0.02 3.61 1.58; In 4: 2.13 0.31 -3.34; O 158: 3.24 1.43 -1.81", "about_this_form": ["The perfect film here is a lower form of the cell, to which the search for this defect led, though the drawn atoms are the first form's."], "atoms": [{"line": "O 1s of atom 109", "is": "the most changed O within 4 Å", "neighbours_(and_how_many_O_each_metal_has)": "Zn at 1.92 Å (4 O), Zn at 1.95 Å (4 O), Zn at 1.99 Å (4 O), Zn at 2.03 Å (4 O)", "from_the_defect_Å": 3.13, "in_the_perfect_film": "Zn at 1.93 Å (4 O), Zn at 1.97 Å (5 O), Zn at 2.03 Å (4 O), Zn at 2.03 Å (5 O)", "moved_from_there_Å": 0.2, "initial-state_shift_in_r²SCAN_eV": 0.81, "of_which_the_change_from_the_perfect_film_eV": 0.88, "shift_with_the_hole_eV": {"r²SCAN": 0.78, "LAK": 0.75, "HSE06": 0.77}}, {"line": "In 3d of atom 14", "is": "the most changed metal within 4 Å", "neighbours": "O at 2.03, 2.05, 2.21, 2.25 and 2.31 Å; nearest metal Ga at 2.88 Å", "from_the_defect_Å": 2.4, "in_the_perfect_film": "O at 2.06, 2.06, 2.13, 2.29, 2.38 and 2.39 Å; nearest metal Ga at 2.98 Å", "moved_from_there_Å": 0.32, "initial-state_shift_in_r²SCAN_eV": 0.69, "of_which_the_change_from_the_perfect_film_eV": 0.66, "shift_with_the_hole_eV": {"r²SCAN": 0.59, "LAK": 0.61, "HSE06": 0.62}}], "other_atoms_within_4_Å": {"columns": "the atom (and its neighbours), its distance from the defect in Å, its initial-state shift in r²SCAN, and the change in that from the perfect film, in eV", "rows": ["In 2 (5 O) 2.18 0.34 0.32", "O 125 (In2Ga) 2.49 0.36 0.14", "Zn 60 (4 O, was 5 O) 2.67 -0.09 0.39", "O 129 (InGaZn) 2.67 0.14 0.42", "O 142 (In2GaZn) 2.72 0.04 0.44", "O 86 (In3Ga) 2.91 1.03 0.20", "Zn 55 (4 O) 2.95 0.64 0.54", "O 163 (In2Zn) 2.97 0.16 0.51", "Zn 52 (4 O) 3.07 0.51 0.24", "O 137 (In2Ga) 3.09 0.04 -0.04", "O 136 (GaZn3) 3.13 0.19 0.21", "O 79 (GaZn3) 3.23 0.47 0.15", "Ga 28 (4 O) 3.51 0.33 0.47", "O 82 (In2GaZn, was InGaZn2) 3.54 0.15 0.12", "Ga 40 (5 O) 3.85 -0.02 0.14", "Zn 49 (4 O) 3.92 0.47 0.31", "In 1 (5 O) 3.92 0.03 -0.24", "O 97 (InGaZn) 3.95 0.15 0.04", "In 4 (6 O) 3.98 0.30 -0.21", "O 158 (In3Ga) 3.98 0.51 0.08"]}, "initial-state_shifts_in_r²SCAN_of_the_cell's_95_O": {"mean_change_from_the_perfect_film_of_the_12_within_4_Å_eV": 0.26, "greatest_eV": {"here": 1.03, "at_the_same_sites_in_the_perfect_film": 0.82}, "number_over_+0.8_eV": {"here": 5, "at_the_same_sites_in_the_perfect_film": 1}}, "rough_addition_to_the_shifts_beside_the_defect_if_it_were_alone,_with_no_background_or_free_carriers,_as_a_point_charge_in_the_film's_calculated_static_permittivity_eV": 0.42, "mean_seconds_for_one_hole_on_16_vCPUs,_with_the_last_two_starting_from_r²SCAN's_orbitals": {"the start in PBEsol": 256, "r²SCAN": 453, "LAK": 448, "HSE06": 2814}, "run_times": ["r²SCAN ground state, with core levels and field gradients, in VASP, 2 runs (167 to 168 atoms): 499 to 561 s each on 16 vCPUs (AMD EPYC, Intel Xeon).", "single points with a core hole in r²SCAN, then LAK, then HSE06, in VASP, 2 runs (167 atoms): 3,821 to 4,125 s each on 16 vCPUs (AMD EPYC).", "LAK ground state, with core levels and field gradients, in VASP (167 atoms): 1,584 s on 16 vCPUs (Intel Xeon).", "HSE06 ground state, with core levels and field gradients, in VASP (167 atoms): 3,688 s on 16 vCPUs (AMD EPYC)."]}